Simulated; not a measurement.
{"formula": "Rh2GeSb", "space_group": "Pmn2_1", "property": "plasma frequency and Fermi velocity", "method": {"name": "r²SCAN", "program": "The DFT code and BoltzTraP2 26.3.1", "known_error": "In our tests on 28 metals, its plasma frequencies missed the measured ones by 13% in the median and were mostly too high, most of all in the magnets Fe and FeSn, at 1.7 and 2.6 times the measured."}, "notes": ["BoltzTraP2 interpolated the bands from 270 irreducible k-points. The sums over the Fermi surface are at 300 K, without spin–orbit coupling. The plasma frequency is Drude's, unscreened. All electrons are taken to have one mean free path λ, which isn't calculated. Correlations that make electrons heavier are left out."], "structure": {"cell": {"a": 3.719, "b": 5.698, "c": 6.378}, "sites": [["Rh", "2a", 0, 0.238, 0], ["Rh", "2a", 0, 0.7558, 0.1015], ["Ge", "2a", 0, 0.0497, 0.3894], ["Sb", "2a", 0, 0.5626, 0.7203]], "relaxed_in": "r²SCAN", "starting_structure": "a calculated one from the Open Quantum Materials Database"}, "values": {"plasma_frequency_eV": 3.66, "rms_fermi_velocity_1e5_m_per_s": 7.55, "resistivity_times_mean_free_path_1e-16_ohm_m2": 28.2, "lowest_plasma_frequency_eV": 2.65, "highest_plasma_frequency_eV": 4.91, "resistivity_times_mean_free_path_along_best_axis_1e-16_ohm_m2": 15.8, "resistivity_times_mean_free_path_along_worst_axis_1e-16_ohm_m2": 55.5}, "ground_state": {"method": "r²SCAN", "program": "dft", "energy_above_hull_meV_per_atom": 17, "magnetic_order": "none"}, "notes_on_the_results": {"notes": ["The plasma frequency is 4.91 eV along a, 2.99 along c and 2.65 along b, with a root mean square of 3.66. On their own k-mesh, these sums have 0.15 states per eV and atom at the Fermi level.", "The resistivity times λ is 15.8 × 10⁻¹⁶ Ω m² along a, 40.0 along c and 55.5 along b, with a harmonic mean of 28.2.", "The remaining notes are on the crystal's structure and ground state.", "The crystal lies 17 meV per atom above another structure of this formula, one built by analogy with a form of Rh₂GeP, in space group P2_1/c."]}, "run_times": {"this_property": ["r²SCAN single point with band energies (8 atoms, 320 k-points, bands at 105 k-points): 42 s on 4 vCPUs (Intel Xeon).", "r²SCAN single point with band energies, 2 runs (8 atoms, 320 k-points): 12 s (bands at 270 k-points) and 30 s (bands at 320 k-points) on 16 vCPUs.", "BoltzTraP2, band interpolation and Boltzmann transport, 2 runs (8 atoms, 5 bands): 4 s (105 irreducible k-points) and 5 s (270 irreducible k-points) on 4 vCPUs (AMD EPYC).", "Together these used 15 vCPU-minutes."]}}